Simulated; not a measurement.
{"material": "amorphous Hf₅₁Zr₂₅Al₁₄Ti₁₀ oxide", "nominal_atomic_percent": {"Al": 4.78, "Hf": 17.41, "O": 65.87, "Ti": 3.41, "Zr": 8.53}, "how_its_cells_were_made": "The learned potential PET-MAD-S 1.6 cooled 6 melts of about 99 atoms (starting temperature 3900 to 4400 K) at 86 to 96 K/ps, with its pressure corrected to DFT's, to 45% of their starting temperature, and then to 300 K in a few ps. VASP, in r²SCAN+rVV10 without spin, then relaxed each glass's atoms and volume at 0 K. Springs kept the hot anions from pairing. So fast a quench leaves more disorder than a real glass has, and the composition may really crystallise or unmix.", "cell": "Number 3 of 6. One cell's values scatter about the glass's.", "atoms_in_the_cell": {"Al": 4, "Hf": 18, "O": 66, "Ti": 3, "Zr": 9}, "structure": {"method": "A learned potential's quench, last relaxed in r²SCAN+rVV10 by our DFT code.", "cubic_cell_side_angstrom": 10.59, "positions_angstrom": {"Al": [[6.09, 8.09, 4.15], [4.91, 2.65, 3.52], [0.7, 8.35, 5.3], [4.34, 5.01, 10.35]], "Hf": [[2.23, 6.77, 0.95], [4.2, 5.87, 3.36], [1.91, 0.06, 9.37], [8.96, 8.28, 3.04], [2.11, 7.66, 7.86], [5.96, 9.85, 6.51], [7.52, 0.6, 2.28], [7.13, 4.45, 8.87], [1.64, 10.1, 2.03], [2.15, 3.38, 5.49], [0.54, 5.47, 3.37], [10.35, 5.17, 7.07], [4.83, 9.36, 1.79], [4.72, 2.0, 7.15], [10.02, 4.98, 0.18], [8.89, 8.49, 7.08], [1.62, 3.16, 8.87], [9.53, 1.71, 10.54]], "O": [[6.88, 5.43, 1.46], [0.41, 4.88, 8.98], [9.28, 1.87, 5.44], [10.05, 9.58, 5.79], [3.92, 5.57, 1.37], [5.28, 6.6, 5.04], [4.95, 9.29, 4.87], [0.91, 1.33, 2.63], [5.95, 5.25, 7.11], [8.34, 6.0, 9.83], [8.69, 3.94, 7.49], [8.61, 3.57, 10.2], [1.33, 9.61, 4.04], [1.68, 1.32, 5.39], [6.02, 8.87, 8.29], [6.53, 2.05, 3.21], [2.26, 8.71, 6.12], [4.96, 7.64, 2.77], [2.23, 6.63, 3.07], [3.19, 6.49, 9.74], [2.23, 5.8, 7.17], [2.93, 8.69, 1.13], [4.2, 7.29, 7.44], [1.23, 4.99, 1.37], [5.55, 0.88, 8.94], [6.68, 9.41, 2.91], [0.76, 9.0, 8.85], [8.45, 7.81, 1.17], [0.44, 4.8, 5.21], [0.45, 10.52, 0.28], [8.0, 4.36, 4.61], [3.06, 3.64, 10.34], [5.84, 0.46, 0.91], [0.22, 7.34, 6.87], [0.89, 3.34, 7.04], [10.35, 7.27, 4.17], [8.31, 1.32, 9.03], [4.01, 2.54, 1.99], [7.54, 7.01, 3.76], [1.78, 3.71, 3.47], [4.07, 0.09, 6.8], [7.86, 10.32, 7.32], [0.5, 3.01, 0.2], [0.53, 1.45, 8.86], [8.47, 10.48, 0.53], [3.36, 5.01, 5.01], [6.33, 1.19, 6.01], [5.52, 4.32, 3.44], [6.42, 2.92, 7.74], [4.03, 2.21, 5.0], [8.57, 6.44, 6.92], [5.71, 6.09, 9.64], [0.16, 8.64, 1.92], [8.56, 8.68, 9.09], [2.76, 0.82, 0.51], [5.82, 8.43, 0.16], [5.57, 3.63, 10.12], [0.38, 6.92, 10.59], [3.57, 3.7, 7.19], [7.23, 8.36, 5.78], [9.46, 5.0, 2.27], [8.67, 2.24, 1.83], [3.16, 1.65, 8.71], [3.33, 9.08, 9.06], [9.05, 10.3, 3.34], [3.55, 10.46, 2.97]], "Ti": [[7.09, 6.77, 0.37], [4.74, 7.87, 9.15], [4.1, 5.59, 6.62]], "Zr": [[7.61, 3.96, 2.75], [10.49, 0.69, 4.53], [2.01, 2.91, 1.67], [3.13, 10.35, 5.01], [7.11, 10.26, 9.5], [10.03, 8.72, 10.52], [7.19, 5.88, 5.58], [4.53, 1.88, 10.48], [8.04, 1.9, 7.0]]}}, "density": {"method": "The volume that VASP's r²SCAN+rVV10 gave after the learned potential's quench.", "known_error": "It was 4% from the measured density (root mean square) in 45 oxide glasses and dense films.", "g_per_cm3": 7.47}, "thermal_conductivity": {"method": "Calculated by the harmonic theory of Allen and Feldman, in r²SCAN+rVV10 without spin, by our plane-wave PAW DFT code. That relaxed the cell's atoms again at its volume, to 0.003 eV/Å, and found its force constants by perturbation theory, at 500 eV and Γ. They were interpolated to 4×4×4 wavevectors, with the long-ranged forces of the Born charges. A mode's diffusivity sums its couplings to the others by the heat flux, and we gave that sum's delta function a Gaussian's standard deviation of 1.2 meV, which is four spacings of the lower half of the modes. The modes have Bose–Einstein statistics, and the structure is frozen at every temperature. Anharmonicity, the long free paths of sound waves, any electrons' heat and a film's interfaces are left out.", "known_error": "It usually reads low, and it failed its check on films. For about 55 bulk oxide glasses at room temperature, it gave a median 0.8 of the measured value, and 0.65 to 1.1 for eight in ten. About a quarter of those were measured as diffusivities, which we multiplied by our own heat capacities. For 19 oxide and nitride films the median was 0.8 too, but that range was 0.5 to 1.6, and it predicted the changes between one laboratory's films no better than assuming none. In–Zn and In–Ga–Zn oxides read 0.45 to 0.75, and no oxide of Hf or Zr could be checked. Other temperatures are nearly unchecked, and the cold values can be much lower still, as Si₃N₄'s was at 100 K.", "at_300_k_w_per_m_k": 0.909, "along_x_y_and_z_at_300_k_w_per_m_k": [0.923, 0.942, 0.863], "by_temperature_w_per_m_k": {"100 K": 0.408, "150 K": 0.588, "200 K": 0.729, "250 K": 0.834, "300 K": 0.909, "400 K": 1.0, "500 K": 1.06, "600 K": 1.09}}, "dielectric_response": {"method": "Perturbation theory in r²SCAN+rVV10 by our DFT code, on a shifted 2×2×2 mesh, with the ions' part from the harmonic modes at Γ. One soft mode can dominate that part in a cell.", "known_error": "These weren't themselves checked against measurements. In 356 oxide cells both constants were a median 2% above those of a method in VASP, whose static constant erred by about 25% against measured oxides. That one was 1.6 to 1.8 times too high for five of nine films with much La or Zr, and only 0.4 to 0.6 of the four highest measured constants, those of Nb₂O₅, SrTa₂O₆, LaLuO₃ and a bismuth borate.", "electronic_dielectric_constant": 4.47, "static_dielectric_constant": 18.4, "mean_born_charges_e": {"Al": 3.02, "Hf": 5.01, "O": -2.47, "Ti": 4.9, "Zr": 5.1}}, "run_times": ["r²SCAN+rVV10 relaxation, perturbation theory with a field and Allen–Feldman sums in our DFT code (100 atoms): 667 s on 16 vCPUs (AMD EPYC)."]}